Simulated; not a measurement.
{"step": "SiCl2CH3* → CH3* + SiCl2*", "face": "ScSi(010)", "about": "Part of a network of reactions for the thermal atomic layer deposition of ScSi on itself. The slab was cut from the crystal at rev-vdW-DF2's lattice (a = 3.975, b = 9.870, c = 3.658 Å), and is 7.6 Å thick, with its lowest 50% of atoms held and Sc and Si outermost. In rev-vdW-DF2 it had the lowest surface energy of 26 endings of 9 low-index faces that aren't polar, each in its smallest cell, at chemical potentials midway between those of the film's equilibria with its two neighbouring solids. In rev-vdW-DF2's tests of this slab with Cl, CO and an adatom, a finer k-mesh than the energies' moved an energy of adsorption by up to 0.01 eV (0.6%), a wider cell (where the site was the same) by 0.007 eV (0.3%), and more held layers by 0.02 eV (1.1%), where the percentages are of those energies' mean size. Its low work function can bring the program's warning of density in the vacuum, but 7.5 Å more vacuum moved the energies of HN(CH₃)₂, CH₃ and Br by at most 0.001 eV (0.1% of their binding).", "method": "Plane-wave PAW DFT in our DFT code. rev-vdW-DF2 made the structures and vibrations, from starts that learned potentials proposed, and r²SCAN+rVV10, optB88-vdW and RPBE are single points on those structures. optB88-vdW is close kin to rev-vdW-DF2, so their agreement shows little, and RPBE has no dispersion, so it binds large fragments too weakly. A star marks what is adsorbed. Each fragment is alone in its cell on a clean face, where a film that grows is crowded and rough. Energies are electronic, with no zero-point energy unless they say so. The slab is Sc32Si32, with its lowest 32 atoms held, in a cell of 1.16 nm² by 25 Å, with a dipole correction. Its k-mesh is 2×2 shifted for structures and 3×3 for energies, which are extrapolated from a Gaussian smearing of 0.2 eV. Each energy had a search for lower electronic states. rev-vdW-DF2's also tested for a magnet, and the other methods have spin only where it found one. Wavenumbers are with the slab held still, so by the reduced mass the stretch of a bond to one of its atoms is too low, by up to about half where that atom is much the lighter. Reactants and products are each at their lowest found, and apart, from runs that aren't among those timed here. Atoms count as bonded within 1.22 times the sum of their covalent radii plus 0.1 Å, and hollows of different stacking aren't told apart.", "search": "The learned potential PET-MAD began 36 scans and 80 guesses with the bonds half made, and refined the lowest. Another learned potential climbed from 32 copies of the lowest tops. DFT tried 4 of the lowest paths, and a lower one may exist. Moves between sites and conformers are taken to be faster than the step. One calculator jumped between all these structures, which is the likely cause of any warning on its trajectory's energy.", "known_errors": ["Against 15 barriers of small molecules on Ru, Rh, Ir and NiAl, derived from measurements (three are those of functionals that match molecular beams, one of them RPBE), the mean absolute error was 0.41 eV (46% of the mean size) in rev-vdW-DF2, 0.50 (55%) in r²SCAN+rVV10, 0.35 (39%) in optB88-vdW and 0.16 (18%) in RPBE. On average rev-vdW-DF2 put the 7 from the gas 0.56 eV (77%) too low, the 5 splittings on the surface 0.29 eV (31%) too low and the 3 recombinations 0.28 eV (22%) too high. In rev-vdW-DF2, 29 differences between them of over 0.2 eV (0.87 on average) were 58% off, and 86% had the right sign. So rev-vdW-DF2 missed our pass mark (0.2 eV and 25%, with differences under 50% off and 85% right in sign). RPBE met it. Trends between faces are barely tested. No measured case had a halogen, a precursor or a large ligand, or was on Mo or a silicide.", "A random 162 steps were searched again on PET-MAD alone, about three times as hard and from another seed. In rev-vdW-DF2 its top was over 0.1 eV lower (about 14% of a typical barrier) in 24, and that much higher in 11. Only 10 of the lower ones were converged saddles that lead to the products, and those were at most 0.5 eV lower.", "As a test of the program alone, VASP made r²SCAN+rVV10 single points on the same structures for 1099 steps of smaller fragments without spin. Its barriers differed from our DFT code's by a mean 0.004 eV (0.6% of their mean size), and by at most 0.03."], "outcome": "On the lowest proposed path DFT couldn't converge this step's saddle, so the barrier is only an estimate, which may be too high or too low. The top is no stationary point: DFT relaxed it with its reacting coordinates held where PET-MAD's path was highest, and with springs on any other bond within the adsorbate that was about to part. ", "reaction_energy_eV": {"rev-vdW-DF2": 0.15, "r²SCAN+rVV10": 0.26, "optB88-vdW": 0.16, "RPBE": 0.36, "range": "0.21 eV, 90% of their mean size (0.11 eV without RPBE)", "signs": "agree"}, "in_rev-vdW-DF2": {"apart": {"SiCl2CH3*": "Si to 1 Sc; Cl to 1 Sc (×2)", "CH3*": "C to 2 Sc", "SiCl2*": "Cl to 2 Sc (×2); Si to 4 Sc and 1 Si"}, "at_the_top": {"bonds_to_the_slab_Å": {"C1–Sc(s)": [2.22], "Si5–Si(s)": [2.41], "Si5–Sc(s)": [3.05, 3.21, 3.27, 3.31], "Cl6–Sc(s)": [2.41], "Cl7–Sc(s)": [2.4]}, "own_bonds_Å": {"C1–H2": 1.09, "C1–H3": 1.12, "C1–H4": 1.11, "Si5–Cl6": 2.59, "Si5–Cl7": 2.59}, "bader_charge_e": -1.57, "bader_charges_e": {"C1": -0.45, "H2": 0.03, "H3": -0.04, "H4": -0.04, "Si5": 0.29, "Cl6": -0.69, "Cl7": -0.68}, "work_function_eV": {"clean": 2.93, "with_it": 4.09}, "d_band_centre_of_the_bonded_atoms_when_clean_eV": 1.38, "largest_move_of_a_slab_atom_Å": 0.28, "wavenumbers_cm-1": "187i 45 50 64 84 110 114 133 141 223 248 250 273 422 465 1006 1325 1380 2792 2890 3079", "structure_Å": "C1 0.00 0.00 2.49; H2 0.47 0.11 3.47; H3 -0.78 0.80 2.38; H4 -0.48 -1.00 2.44; Si5 2.89 0.02 1.88; Cl6 2.81 -2.50 2.51; Cl7 2.46 2.50 2.49; Sc(s) 0.04 0.04 0.27; Si(s) 2.68 0.07 -0.52; Sc(s) 2.48 2.78 0.11; Sc(s) 5.36 0.07 0.09; Sc(s) 2.88 -2.66 0.11"}}, "run_times": ["a search for a fragment's poses with the learned potential PET-MAD (71 atoms): 513 s on 16 vCPUs (AMD EPYC).", "a search for a step's saddles with the learned potential PET-MAD (71 atoms): 2,187 s on 16 vCPUs (AMD EPYC).", "rev-vdW-DF2 search for a saddle and its ends in our DFT code, with the learned potential PET-MAD choosing the steps, 2 runs (71 atoms): 1,031 to 2,045 s each on 16 vCPUs (AMD EPYC, Intel Xeon).", "rev-vdW-DF2 relaxation of a slab in our DFT code (64 atoms): 66 s on 16 vCPUs (Intel Xeon).", "rev-vdW-DF2 single point on a slab in our DFT code, with a search for lower electronic states, 3 runs (64 to 71 atoms): 26 to 586 s each on 16 vCPUs (AMD EPYC, Intel Xeon).", "r²SCAN+rVV10 single point on a slab in our DFT code, with a search for lower electronic states, 2 runs (64 to 71 atoms): 99 to 143 s each on 16 vCPUs (AMD EPYC).", "optB88-vdW single point on a slab in our DFT code, with a search for lower electronic states, 2 runs (64 to 71 atoms): 34 to 38 s each on 16 vCPUs (AMD EPYC).", "RPBE single point on a slab in our DFT code, with a search for lower electronic states, 2 runs (64 to 71 atoms): 48 to 67 s each on 16 vCPUs (Intel Xeon).", "searches for saddles and their ends with a learned potential, and not DFT (71 atoms): 23 s on one shared H100.", "rev-vdW-DF2 force constants of an adsorbate by finite differences in our DFT code, 2 runs (71 atoms): 211 to 1,630 s each on 16 vCPUs (AMD EPYC, Intel Xeon)."]}